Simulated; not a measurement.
{"formula": "BaNiGa4", "space_group": "Pmma", "property": "relaxed structure and formation energy", "method": {"name": "r²SCAN", "program": "dft", "known_error": "On alloys and other crystals with few anions or none in our tests, it missed measured formation enthalpies by 0.05 eV per atom and volumes by 1.5% on average. Its competing phases and elements may have used any of our builds. Put on one zero, their energies agreed within 0.13 meV per atom in nine of ten, but about one magnetic run in fifty ended in another state."}, "notes": ["A learned potential took the relaxation's first steps, and DFT finished it. No distortion of lower symmetry was looked for, except any that an order of spins or orbitals brings, so the crystal may be unstable against one.", "The hull is built from a list of measured and predicted phases of these elements, in the same method. Most of those were relaxed by a learned potential and then loosely by DFT, which in a few left the potential's cell as it was.", "In our tests the cohesive energies of 22 transition metals missed by 0.4 eV per atom on average, and a compound carries its elements' errors in proportion.", "The states at the Fermi level are averaged over about 0.1 eV.", "A label such as Ga1 counts that element's sites, in the structure's order.", "The formation energy is relative to bcc Ba, ferromagnetic fcc Ni and α-Ga.", "Our list of phases has no other structure of this formula, so none was compared."], "values": {"formation_energy_eV_per_atom": -0.429, "energy_above_hull_meV_per_atom": 71, "cohesive_energy_eV_per_atom": 3.44, "band_gap_eV": 0.0, "states_at_fermi_level_per_eV_per_atom": 0.32, "unenhanced_sommerfeld_coefficient_mJ_per_K2_per_mol_of_atoms": 0.76, "density_g_per_cm3": 6.45, "volume_Å3_per_atom": 20.37, "magnetic_order": "none", "dimensions_of_bonding": 3, "is_polar": false, "nearest_neighbours_Å": {"Ni–Ga": 2.29, "Ba–Ga": 3.39}, "neighbours": {"Ba": "12 Ga at 3.39 to 3.76 Å, 1 Ni at 3.48 Å and 4 Ba (2 at 3.98 and 2 at 4.15 Å)", "Ni": "8 Ga (2 at 2.29, 4 at 2.54 and 2 at 2.61 Å) and 1 Ba at 3.48 Å", "Ga1": "2 Ni at 2.29 Å (180° apart), 8 Ga (4 at 2.82 and 4 at 2.88 Å) and 2 Ba at 3.76 Å", "Ga2": "2 Ni at 2.61 Å, 8 Ga (4 at 2.82, 2 at 2.83 and 2 at 2.93 Å) and 2 Ba at 3.39 Å", "Ga3": "2 Ni at 2.54 Å, 5 Ga at 2.73 to 2.93 Å and 4 Ba (2 at 3.43 and 2 at 3.62 Å)"}, "shortest_distances_of_other_pairs_Å": {"Ni–Ni": 3.98}, "lowest_mixture_of_other_formulas": [{"formula": "Ni2Ga3", "space_group": "P-3m1", "share_of_atoms": 0.417, "formation_energy_eV_per_atom": -0.426, "structure_is_from": "the Materials Project"}, {"formula": "BaGa2", "space_group": "P6/mmm", "share_of_atoms": 0.375, "formation_energy_eV_per_atom": -0.577, "structure_is_from": "the Materials Project"}, {"formula": "BaGa4", "space_group": "I4/mmm", "share_of_atoms": 0.208, "formation_energy_eV_per_atom": -0.509, "structure_is_from": "the Materials Project"}], "energy_above_that_mixture_meV_per_atom": 71}, "structure": {"cell": {"a": 7.752, "b": 3.98, "c": 7.921}, "sites": [["Ba", "2e", 0.25, 0, 0.4072], ["Ni", "2e", 0.25, 0, 0.8467], ["Ga", "2a", 0, 0, 0], ["Ga", "2f", 0.25, 0.5, 0.0602], ["Ga", "4j", 0.0739, 0.5, 0.748]], "relaxed_in": "r²SCAN", "before_relaxation": {"source": "a guess, made by putting other elements into a known structure and scaling its cell", "space_group": "Pmma", "cell": {"a": 7.944, "b": 4.091, "c": 7.573}, "sites": [["Ba", "2e", 0.25, 0, 0.4043], ["Ni", "2e", 0.25, 0, 0.8308], ["Ga", "2a", 0, 0, 0], ["Ga", "2f", 0.25, 0.5, 0.0563], ["Ga", "4j", 0.0697, 0.5, 0.7309]]}}, "notes_on_the_results": {"notes": ["No lower state came from starting with parallel or opposed spins."]}, "run_times": {"relaxation_and_ground_state": ["The learned potential PET-OMat, first guess at the structure, which DFT may not use (12 atoms): 13 s on 4 vCPUs (AMD EPYC).", "r²SCAN single point, 7 runs (12 atoms): from 18 s (160 k-points, light settings) to 80 s (160 k-points, spin-polarised, light settings) on 4 vCPUs (Intel Xeon), summing to 4.7 min.", "r²SCAN single point, 5 runs: from 7 s (12 atoms, 400 k-points) to 19 s (24 atoms, 80 k-points, spin-polarised, light settings) on 16 vCPUs, summing to 57 s.", "r²SCAN relaxation, 2 runs (12 atoms): 12 s (400 k-points, 4 steps) and 22 s (160 k-points, 6 steps) on 16 vCPUs.", "r²SCAN single point with band energies (12 atoms, 192 k-points, bands at 190 k-points): 14 s on 16 vCPUs (AMD EPYC).", "Together these used 48 vCPU-minutes."]}}